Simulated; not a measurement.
{"formula": "VWIr3", "space_group": "P-1", "property": "plasma frequency and Fermi velocity", "method": {"name": "r²SCAN", "program": "The DFT code and BoltzTraP2 26.3.1", "known_error": "In our tests on 28 metals, its plasma frequencies missed the measured ones by 13% in the median and were mostly too high, most of all in the magnets Fe and FeSn, at 1.7 and 2.6 times the measured."}, "notes": ["BoltzTraP2 interpolated the bands from 15992 irreducible k-points. The sums over the Fermi surface are at 300 K, without spin–orbit coupling. The plasma frequency is Drude's, unscreened. All electrons are taken to have one mean free path λ, which isn't calculated. Correlations that make electrons heavier are left out."], "values": {"plasma_frequency_eV": 3.75, "rms_fermi_velocity_1e5_m_per_s": 3.24, "resistivity_times_mean_free_path_1e-16_ohm_m2": 12.7, "lowest_plasma_frequency_eV": 3.32, "highest_plasma_frequency_eV": 4.28, "resistivity_times_mean_free_path_along_best_axis_1e-16_ohm_m2": 10.1, "resistivity_times_mean_free_path_along_worst_axis_1e-16_ohm_m2": 16.8}, "structure": {"cell": {"a": 4.698, "b": 5.419, "c": 6.144, "alpha": 102.25, "beta": 97.87, "gamma": 106.43}, "sites": [["V", "2i", 0.1177, 0.4445, 0.1954], ["W", "2i", 0.3119, 0.8634, 0.6134], ["Ir", "2i", 0.0978, 0.9398, 0.2024], ["Ir", "2i", 0.2842, 0.3541, 0.5908], ["Ir", "2i", 0.4875, 0.7432, 0.9966]], "relaxed_in": "r²SCAN", "starting_structure": "a calculated one from the Alexandria database"}, "ground_state": {"method": "r²SCAN", "program": "dft", "energy_above_hull_meV_per_atom": 93, "magnetic_order": "none"}, "notes_on_the_results": {"notes": ["The plasma frequency is 4.28 eV at 13° from [11−1], 3.57 at 11° from [011] and 3.32 at 20° from a, with a root mean square of 3.75. On their own k-mesh, these sums have 0.73 states per eV and atom at the Fermi level.", "The resistivity times λ is 10.1 × 10⁻¹⁶ Ω m² at 7° from [11−1], 12.9 at 12° from [011] and 16.8 at 22° from a, with a harmonic mean of 12.7."]}, "run_times": {"this_property": ["r²SCAN single point with band energies, 26 runs (10 atoms, 360 k-points): from 13 s (bands at 320 k-points) to 84 s (bands at 1,230 k-points) on 16 vCPUs, summing to 15 min.", "BoltzTraP2, band interpolation and Boltzmann transport, 3 runs (10 atoms, 8 bands): from 4 s (282 irreducible k-points) to 17 s (1,951 irreducible k-points) on 4 vCPUs (AMD EPYC), summing to 25 s.", "BoltzTraP2, band interpolation and Boltzmann transport, 2 runs (10 atoms, 8 bands): 74 s (5,744 irreducible k-points) and 11 min (15,992 irreducible k-points) on 32 vCPUs (AMD EPYC).", "Together these used 10 vCPU-hours."]}}